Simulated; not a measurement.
{"formula": "V6MoFe", "space_group": "Cmmm", "property": "magnetocrystalline anisotropy and orbital moments", "method": {"name": "r²SCAN with spin–orbit coupling, in the projected form, by second variation, summed by tetrahedra", "program": "dft", "known_error": "On 20 ferromagnetic metals in our tests, given their measured structures and orders, it had the measured easy direction for 16 and the anisotropy constant within a factor of two for 10, but another order can reverse its sign. r²SCAN has no unique form for spins that can tilt. On 60 random magnets with small cells, in the DFT code but with smearing, older PAW data and coarser k-meshes, the spin–orbit part in its multicollinear form, which we trust less, differed from the projected form's by a median of 21%, and had the other sign for 6. In the projected form, second variation came within 10% of self-consistent runs for 56 of the 58 of those that had both."}, "notes": ["The anisotropy is for 0 K, and includes the dipolar energy. We haven't tested the orbital moments against measurements.", "An element's sites are numbered as they come in the structure.", "The remaining notes are on the crystal's structure and ground state.", "r²SCAN puts the magnetic metals Cr, Fe and Co too low in energy beside many of their compounds, so one that has been made can seem unstable, most of all where that element is among its competing phases.", "r²SCAN can give a metal moments that are too large, or that the real one lacks, and can choose the wrong order."], "caution": "The crystal's structure or ground state is in some doubt; see the notes after the results.", "values": {"anisotropy_constant_MJ_per_m3": 0.067, "anisotropy_energy_meV_per_magnetic_atom": 0.044, "easy_axis": "b", "hard_axis": "a", "direction_is_clear_of_the_k_point_error": true, "orbital_moments_μB": {"spins along b": {"V1": -0.006, "V2": -0.016, "V3": -0.002, "Mo": 0.001, "Fe": 0.037}, "spins along c": {"V1": -0.017, "V2": -0.009, "V3": -0.001, "Mo": 0.002, "Fe": 0.041}}}, "structure": {"cell": {"a": 5.921, "b": 8.538, "c": 4.156}, "sites": [["V", "4e", 0.25, 0.25, 0], ["V", "4h", 0.2535, 0, 0.5], ["V", "4j", 0, 0.2525, 0.5], ["Mo", "2a", 0, 0, 0], ["Fe", "2b", 0.5, 0, 0]], "relaxed_in": "r²SCAN", "starting_structure": "a calculated one from the Alexandria database"}, "ground_state": {"method": "r²SCAN", "program": "dft", "energy_above_hull_meV_per_atom": 32, "magnetic_order": "ferrimagnetic", "kind_of_order_is_decided_in_this_method": false}, "notes_on_the_results": {"notes": ["Spin–orbit coupling is added to the collinear state by second variation. In r²SCAN the spin moments within atomic spheres are V1 −0.41, V2 −0.50, V3 0.21, Mo 0.15, Fe 1.66 μB. The magnetic atoms are taken to be those of Fe.", "The easiest direction is b. Spins along c cost 0.044 meV per magnetic atom more, and along a, the hardest, 0.098. The barrier between the first two is K = 0.067 MJ/m³, to within about 0.011 from the k-points and how they are summed.", "In meV per magnetic atom, the energy along c less that along b is made of +0.0367 from spin–orbit coupling in second variation with smearing, +0.0026 from removing the smearing and +0.0045 from the dipolar fields between the atoms (without a sample's shape). Half the change in each element's spin–orbit energy is V +0.0051, Mo +0.0083, Fe +0.0230. That splits what two elements cause together equally between them, and would add up to the first part if second order were exact.", "Orbital moments are means over a site's atoms, projected on orthogonalised (Löwdin) atomic orbitals, in second variation, and positive where parallel to the atom's spin.", "The dipolar part is summed over the spin density of the run without spin–orbit coupling. It leaves out each atom's field on itself, taking an atom to be all the points that lie nearest to it. With touching spheres as the atoms, it would be +0.0047 meV per magnetic atom, in place of +0.0045.", "In its projected form, r²SCAN sees the spin density only along the direction that is being tested, so a tilt of the spins away from that direction has no exchange field.", "The finest k-mesh has 3,528 points. The directions' energies are summed on it by tetrahedra, which have no smearing but converge more slowly with the k-mesh. The density, the spin and orbital moments and the elements' shares have a Gaussian smearing of 0.1 eV. The PAW data and the cutoff, of 561 eV, are the defaults of the DFT code.", "The remaining notes are on the crystal's structure and ground state.", "The magnetic order is undecided, since the lowest states are too close to rank with confidence."]}, "run_times": {"this_property": ["r²SCAN single point (8 atoms, 441 k-points, spin-polarised): 19 s on 4 vCPUs (Intel Xeon).", "NumPy and SciPy, dipolar sum over the spin density: 2 s on 4 vCPUs (Intel Xeon).", "r²SCAN single point with force-theorem magnetic anisotropy, continued from the converged state (8 atoms, 441 k-points, 3,528-point k-mesh for the non-self-consistent bands, spin-polarised): 3.4 min on 4 vCPUs (Intel Xeon).", "Together these used 15 vCPU-minutes."]}}